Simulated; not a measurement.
{"formula": "Mn2As2O7", "space_group": "C2/m", "property": "shifts of the vibrations at Γ with pressure", "method": {"name": "harmonic modes at Γ, from force constants by displacements in r²SCAN+U, in cells with 2% less and more volume, with the shape and atoms relaxed, in the same magnetic order", "program": "The DFT code, with our own scripts for the modes and their slopes", "known_error": "We haven't tested a magnet's slopes against measurement, but in 14 insulators without moments, half of 62 measured slopes, all under 10 cm⁻¹ per GPa, were met within 0.4."}, "notes": ["A Grüneisen parameter is −d ln ν/d ln V, and a slope is that times the frequency over the bulk modulus, both at zero pressure and 0 K.", "A line whose frequency is imaginary or zero is given no shift.", "In our tests, two codes' Grüneisen parameters differed by up to 0.15 for lines above 170 cm⁻¹, and mostly by up to 0.4 for those from 90 to 150, and none under 90 was compared. For a line near 90 cm⁻¹ that pressure softens fast, they were −5.9 and −4.4.", "Polar modes are taken at their transverse frequencies.", "The cell's angles change too, so the axes' changes needn't add up to the volume's.", "A negative frequency is an imaginary one.", "Wavevectors q are in the reciprocal axes of the conventional cell.", "The remaining notes are on the crystal's structure and ground state.", "In our tests on oxides of divalent Mn or Ni, the gap in r²SCAN with a U was mostly too narrow, by up to 1.8 eV.", "r²SCAN+U can choose the wrong magnetic order, or give one to a crystal that really has none."], "caution": "Some of these results are doubtful; see the notes after them.", "structure": {"cell": {"a": 6.78, "b": 8.774, "c": 4.822, "beta": 102.72}, "sites": [["Mn", "4g", 0, 0.3069, 0], ["As", "4i", 0.2308, 0, 0.4055], ["O", "2c", 0, 0, 0.5], ["O", "4i", 0.3949, 0, 0.7213], ["O", "8j", 0.2346, 0.1592, 0.2149]], "relaxed_in": "r²SCAN+U (U = 1.7 eV on Mn)", "starting_structure": "a measured one from the Crystallography Open Database"}, "values": {"highest_mode_slope_cm-1_per_GPa": null, "highest_mode_gruneisen_parameter": null, "least_gruneisen_parameter_of_modes_from_50_cm-1": null, "modes": [{"frequency_cm-1": -63, "symmetry": "Au", "allowed_in": "infrared", "gruneisen_parameter": null, "slope_cm-1_per_GPa": null, "kinetic_energy_and_motion": "O 91%; bends As₂O₇ groups"}, {"frequency_cm-1": -39, "symmetry": "Bu", "allowed_in": "infrared", "gruneisen_parameter": null, "slope_cm-1_per_GPa": null, "kinetic_energy_and_motion": "O 93%; bends As₂O₇ groups"}, {"frequency_cm-1": 128, "symmetry": "Bg", "allowed_in": "Raman", "gruneisen_parameter": null, "slope_cm-1_per_GPa": null, "kinetic_energy_and_motion": "Mn 54%, As 25%, O 22%"}, {"frequency_cm-1": 137, "symmetry": "Bg", "allowed_in": "Raman", "gruneisen_parameter": null, "slope_cm-1_per_GPa": null, "kinetic_energy_and_motion": "Mn 60%, O 23%, As 18%"}, {"frequency_cm-1": 157, "symmetry": "Ag", "allowed_in": "Raman", "gruneisen_parameter": null, "slope_cm-1_per_GPa": null, "kinetic_energy_and_motion": "Mn 49%, As 31%, O 20%"}, {"frequency_cm-1": 159, "symmetry": "Bu", "allowed_in": "infrared", "gruneisen_parameter": null, "slope_cm-1_per_GPa": null, "kinetic_energy_and_motion": "Mn 67%, As 20%"}, {"frequency_cm-1": 176, "symmetry": "Au", "allowed_in": "infrared", "gruneisen_parameter": null, "slope_cm-1_per_GPa": null, "kinetic_energy_and_motion": "O 86%; bends As₂O₇ groups"}, {"frequency_cm-1": 176, "symmetry": "Bg", "allowed_in": "Raman", "gruneisen_parameter": null, "slope_cm-1_per_GPa": null, "kinetic_energy_and_motion": "Mn 54%, O 45%"}, {"frequency_cm-1": 207, "symmetry": "Bu", "allowed_in": "infrared", "gruneisen_parameter": null, "slope_cm-1_per_GPa": null, "kinetic_energy_and_motion": "Mn 46%, O 36%, As 18%"}, {"frequency_cm-1": 248, "symmetry": "Ag", "allowed_in": "Raman", "gruneisen_parameter": null, "slope_cm-1_per_GPa": null, "kinetic_energy_and_motion": "Mn 40%, O 36%, As 24%"}, {"frequency_cm-1": 263, "symmetry": "Au", "allowed_in": "infrared", "gruneisen_parameter": null, "slope_cm-1_per_GPa": null, "kinetic_energy_and_motion": "Mn 48%, O 28%, As 24%; stretches Mn–O"}, {"frequency_cm-1": 286, "symmetry": "Bu", "allowed_in": "infrared", "gruneisen_parameter": null, "slope_cm-1_per_GPa": null, "kinetic_energy_and_motion": "O 86%; bends As₂O₇ groups"}, {"frequency_cm-1": 293, "symmetry": "Bg", "allowed_in": "Raman", "gruneisen_parameter": null, "slope_cm-1_per_GPa": null, "kinetic_energy_and_motion": "O 61%, As 20%, Mn 19%; stretches Mn–O"}, {"frequency_cm-1": 307, "symmetry": "Ag", "allowed_in": "Raman", "gruneisen_parameter": null, "slope_cm-1_per_GPa": null, "kinetic_energy_and_motion": "As 51%, O 42%"}, {"frequency_cm-1": 321, "symmetry": "Ag", "allowed_in": "Raman", "gruneisen_parameter": null, "slope_cm-1_per_GPa": null, "kinetic_energy_and_motion": "O 90%; bends As₂O₇ groups"}, {"frequency_cm-1": 323, "symmetry": "Bu", "allowed_in": "infrared", "gruneisen_parameter": null, "slope_cm-1_per_GPa": null, "kinetic_energy_and_motion": "O 53%, As 34%; bends As₂O₇ groups"}, {"frequency_cm-1": 346, "symmetry": "Bg", "allowed_in": "Raman", "gruneisen_parameter": null, "slope_cm-1_per_GPa": null, "kinetic_energy_and_motion": "O 83%; bends As₂O₇ groups"}, {"frequency_cm-1": 360, "symmetry": "Ag", "allowed_in": "Raman", "gruneisen_parameter": null, "slope_cm-1_per_GPa": null, "kinetic_energy_and_motion": "O 72%, As 24%; bends As₂O₇ groups"}, {"frequency_cm-1": 361, "symmetry": "Au", "allowed_in": "infrared", "gruneisen_parameter": null, "slope_cm-1_per_GPa": null, "kinetic_energy_and_motion": "O 90%; bends As₂O₇ groups"}, {"frequency_cm-1": 395, "symmetry": "Bu", "allowed_in": "infrared", "gruneisen_parameter": null, "slope_cm-1_per_GPa": null, "kinetic_energy_and_motion": "O 88%; bends As₂O₇ groups"}, {"frequency_cm-1": 413, "symmetry": "Bg", "allowed_in": "Raman", "gruneisen_parameter": null, "slope_cm-1_per_GPa": null, "kinetic_energy_and_motion": "O 86%; bends As₂O₇ groups"}, {"frequency_cm-1": 457, "symmetry": "Au", "allowed_in": "infrared", "gruneisen_parameter": null, "slope_cm-1_per_GPa": null, "kinetic_energy_and_motion": "O 95%; bends As₂O₇ groups"}, {"frequency_cm-1": 472, "symmetry": "Ag", "allowed_in": "Raman", "gruneisen_parameter": null, "slope_cm-1_per_GPa": null, "kinetic_energy_and_motion": "O 63%, As 37%; bends As₂O₇ groups"}, {"frequency_cm-1": 782, "symmetry": "Bu", "allowed_in": "infrared", "gruneisen_parameter": null, "slope_cm-1_per_GPa": null, "kinetic_energy_and_motion": "O 95%; stretches As–O"}, {"frequency_cm-1": 816, "symmetry": "Au", "allowed_in": "infrared", "gruneisen_parameter": null, "slope_cm-1_per_GPa": null, "kinetic_energy_and_motion": "O 79%, As 21%; stretches As–O antisymmetrically"}, {"frequency_cm-1": 821, "symmetry": "Bu", "allowed_in": "infrared", "gruneisen_parameter": null, "slope_cm-1_per_GPa": null, "kinetic_energy_and_motion": "O 78%, As 22%; stretches As–O antisymmetrically"}, {"frequency_cm-1": 843, "symmetry": "Ag", "allowed_in": "Raman", "gruneisen_parameter": null, "slope_cm-1_per_GPa": null, "kinetic_energy_and_motion": "O 94%; stretches As–O symmetrically"}, {"frequency_cm-1": 852, "symmetry": "Ag", "allowed_in": "Raman", "gruneisen_parameter": null, "slope_cm-1_per_GPa": null, "kinetic_energy_and_motion": "O 84%, As 16%; stretches As–O antisymmetrically"}, {"frequency_cm-1": 856, "symmetry": "Bg", "allowed_in": "Raman", "gruneisen_parameter": null, "slope_cm-1_per_GPa": null, "kinetic_energy_and_motion": "O 80%, As 20%; stretches As–O antisymmetrically"}, {"frequency_cm-1": 956, "symmetry": "Bu", "allowed_in": "infrared", "gruneisen_parameter": null, "slope_cm-1_per_GPa": null, "kinetic_energy_and_motion": "O 97%; stretches As–O antisymmetrically"}], "bulk_modulus_GPa": 109, "percent_change_of_axes_for_1_percent_of_volume": {"a": 0.33, "b": 0.46, "c": 0.28}}, "ground_state": {"method": "r²SCAN+U", "program": "dft", "energy_above_hull_meV_per_atom": 0, "magnetic_order": "antiferromagnetic"}, "notes_on_the_results": {"notes": ["An imaginary frequency means that in r²SCAN+U the crystal would distort along that vibration. Moving the atoms along the vibration at 63i cm⁻¹ would lower the space group to C2.", "No shift counts as a value, since the structure is unstable as calculated.", "Its harmonic spectrum, by frozen waves, has a mode of 66i cm⁻¹ at q = (1/2, 1/2, 1/2), so the crystal may distort at 0 K, and all of this is for the undistorted structure.", "The remaining notes are on the crystal's structure and ground state.", "In rougher runs, whose k-points may differ, another magnetic order lies only 1.4 meV per Mn above the one that is given, and has a gap in r²SCAN+U that is about 0.3 eV narrower."]}, "run_times": {"this_property": ["r²SCAN+U relaxation in a fixed cell, 9 runs (22 atoms, 147 k-points, spin-polarised): from 27 s (2 steps) to 61 s (4 steps) on 16 vCPUs (AMD EPYC), summing to 6.8 min.", "r²SCAN+U finite-difference Γ-point phonons with their ground state, 3 runs (22 atoms, 63 k-points, spin-polarised): 2.5 to 3.0 min each on 16 vCPUs (AMD EPYC), summing to 8.2 min.", "Together these used 4.0 vCPU-hours."]}}